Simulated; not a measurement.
{"title": "The residual resistivity of amorphous Ru72Al18N10", "composition, at.%": {"Ru": 72.1, "Al": 17.9, "N": 10.0}, "series": ["The residual resistivity of amorphous Ru–Al–N with Ru:Al about 4:1", "The residual resistivity of amorphous Ru–Al–N with about 10 at.% N"], "method": "The Kubo–Greenwood formula, summed by our own script on the levels and velocities of plane-wave PAW DFT in VASP 6.6.1, in r²SCAN, PBEsol and LDA, all on structures that PBEsol relaxed at 520 eV on 2×2×2 k-points. Each method has one self-consistent run on each cell, on 8 other inequivalent k-points, at 400 eV, with a Gaussian smearing of 0.1 eV and the PBE PAW datasets N, Al and Ru. The runs have no spin, and no moments were tried. A periodic cell conducts perfectly by itself, so each one's conductivity, as a mean over directions, was summed with an added scattering rate η of 0.1 to 0.5 eV (a Lorentzian's half width), and fitted to 1/(ρ + aη) + cη. The result is the cells' mean ρ, and the extrapolation is our own. The atoms are at rest, so it leaves out phonons, as well as grain boundaries, surfaces, spin–orbit coupling and localisation beyond the cell.", "structures found by": "Three glasses of 140 atoms in a cube were quenched on the learned potential PET-MAD-XS, which has no spin, with every mass set to 40 u. Each random packing was held at 4200 K for 4 ps, cooled to 1260 K at a fixed volume, in 20 ps, and then further at zero pressure. The learned potential PET-MAD relaxed its atoms, and PBEsol then relaxed those and its volume. That is a far faster quench than any real one, and a deposited film may be less dense, differently ordered, partly crystalline or of several phases.", "our tests": "We haven't tested the size of the glass's cell, or the speed of its quench.", "lab check": "This method missed its lab check on glasses. r²SCAN (or PBEsol, for one with moments) was off by a factor of 1.5 on average, where our limit for passing is 1.35, against the measured resistivities of 14 amorphous alloys of transition metals with Si, Al or N. It was too low for 12 of them, and sevenfold too low for the richest in Si. It also put two of Ti with Si in the wrong order, among three pairs that differ only in composition. All were of two elements, only one had N, and none had Cu, Ru, Rh, Ir, B, C, O or two transition metals.", "results": {"r²SCAN": {"the residual resistivity, in µΩ·cm": 138, "the same from each cell alone, µΩ·cm": [139, 138, 135], "the same from η of 0.2 to 0.6 eV, µΩ·cm": 135, "states at the Fermi level, per eV and atom": 0.79}, "PBEsol": {"the residual resistivity, in µΩ·cm": 132, "the same from each cell alone, µΩ·cm": [134, 132, 131], "the same from η of 0.2 to 0.6 eV, µΩ·cm": 130, "states at the Fermi level, per eV and atom": 0.85}, "LDA": {"the residual resistivity, in µΩ·cm": 131, "the same from each cell alone, µΩ·cm": [133, 131, 130], "the same from η of 0.2 to 0.6 eV, µΩ·cm": 129, "states at the Fermi level, per eV and atom": 0.85}}, "the methods' range, as % of their mean": 5, "the relaxed cells, in PBEsol": {"density, g/cm³": 9.94, "shortest and typical distance from an atom of the first element to the nearest of the second, Å": {"N–N": [2.5, 2.83], "N–Al": [1.84, 2.03], "N–Ru": [1.85, 1.96], "Al–Al": [2.59, 2.84], "Al–Ru": [2.37, 2.49], "Ru–Ru": [2.35, 2.53]}}, "the first cell": {"vectors, Å": [[12.27, 0.0, 0.0], [0.0, 12.27, 0.0], [0.0, 0.0, 12.27]], "atoms, Å": [["N", 9.85, 3.69, 0.06], ["N", 4.83, 8.37, 10.58], ["N", 9.61, 10.39, 3.75], ["N", 8.45, 7.51, 8.06], ["N", 0.63, 0.32, 0.74], ["N", 2.91, 10.05, 10.56], ["N", 5.34, 2.92, 3.6], ["N", 6.61, 9.4, 5.3], ["N", 7.56, 2.59, 0.78], ["N", 2.99, 0.82, 10.1], ["N", 7.25, 5.52, 0.24], ["N", 2.64, 0.72, 2.7], ["N", 11.13, 4.06, 9.1], ["N", 6.72, 10.89, 7.51], ["Al", 3.46, 0.21, 8.38], ["Al", 5.53, 8.0, 6.68], ["Al", 4.55, 0.42, 5.94], ["Al", 3.6, 3.25, 0.85], ["Al", 8.75, 11.31, 1.0], ["Al", 11.85, 6.52, 7.11], ["Al", 11.39, 4.02, 1.25], ["Al", 11.34, 1.97, 5.59], ["Al", 11.63, 8.43, 9.86], ["Al", 5.69, 8.44, 0.27], ["Al", 9.19, 8.6, 0.91], ["Al", 9.06, 5.3, 0.55], ["Al", 1.94, 0.15, 11.58], ["Al", 1.09, 10.78, 1.39], ["Al", 0.65, 10.16, 4.17], ["Al", 11.72, 11.97, 10.31], ["Al", 1.27, 1.69, 1.86], ["Al", 8.54, 6.23, 4.46], ["Al", 3.17, 3.69, 5.94], ["Al", 9.45, 2.25, 1.24], ["Al", 5.09, 10.29, 10.31], ["Al", 11.11, 10.37, 8.21], ["Al", 4.9, 4.34, 9.64], ["Al", 6.83, 6.56, 8.9], ["Al", 1.43, 4.12, 11.4], ["Ru", 4.58, 5.27, 7.4], ["Ru", 5.06, 6.51, 11.12], ["Ru", 8.92, 11.16, 9.66], ["Ru", 10.88, 7.25, 4.92], ["Ru", 12.05, 2.91, 7.73], ["Ru", 12.17, 11.75, 6.1], ["Ru", 11.2, 4.56, 11.06], ["Ru", 6.16, 2.21, 9.86], ["Ru", 10.38, 10.15, 11.53], ["Ru", 7.99, 8.26, 6.19], ["Ru", 4.66, 9.78, 4.89], ["Ru", 7.42, 6.88, 1.94], ["Ru", 6.54, 1.4, 4.34], ["Ru", 6.57, 5.81, 6.06], ["Ru", 9.12, 4.14, 9.29], ["Ru", 8.06, 3.68, 5.09], ["Ru", 8.17, 11.64, 3.57], ["Ru", 3.0, 8.44, 6.52], ["Ru", 0.98, 10.01, 10.88], ["Ru", 8.81, 10.64, 7.17], ["Ru", 2.33, 6.01, 7.18], ["Ru", 3.8, 4.26, 3.36], ["Ru", 3.02, 11.19, 3.33], ["Ru", 7.1, 0.84, 1.66], ["Ru", 2.29, 3.53, 8.28], ["Ru", 4.51, 6.91, 2.34], ["Ru", 5.77, 2.47, 0.04], ["Ru", 2.19, 6.27, 2.94], ["Ru", 10.52, 9.84, 5.36], ["Ru", 6.13, 5.42, 3.62], ["Ru", 4.07, 6.59, 4.85], ["Ru", 0.95, 11.69, 8.33], ["Ru", 9.5, 4.33, 3.04], ["Ru", 0.75, 4.45, 6.02], ["Ru", 2.92, 8.11, 11.08], ["Ru", 0.07, 1.93, 11.81], ["Ru", 7.04, 3.27, 2.55], ["Ru", 5.61, 11.54, 3.12], ["Ru", 3.34, 10.53, 0.17], ["Ru", 12.07, 8.67, 0.47], ["Ru", 0.55, 9.22, 6.72], ["Ru", 7.04, 4.72, 10.71], ["Ru", 7.28, 0.26, 11.14], ["Ru", 4.18, 0.65, 1.43], ["Ru", 4.63, 2.38, 7.78], ["Ru", 11.0, 10.08, 2.38], ["Ru", 9.29, 2.86, 7.09], ["Ru", 0.75, 6.64, 11.02], ["Ru", 5.8, 11.12, 0.6], ["Ru", 9.04, 1.76, 3.62], ["Ru", 9.89, 0.5, 11.61], ["Ru", 8.4, 1.26, 8.97], ["Ru", 2.59, 9.98, 8.59], ["Ru", 2.42, 11.0, 6.02], ["Ru", 6.74, 11.38, 5.61], ["Ru", 2.87, 5.72, 9.8], ["Ru", 0.25, 6.23, 1.07], ["Ru", 8.44, 2.57, 11.15], ["Ru", 10.4, 6.24, 9.3], ["Ru", 8.96, 0.5, 5.91], ["Ru", 0.51, 5.21, 8.92], ["Ru", 10.2, 6.65, 2.34], ["Ru", 7.12, 9.59, 2.11], ["Ru", 1.2, 7.01, 5.23], ["Ru", 4.66, 0.47, 11.16], ["Ru", 1.51, 3.16, 4.2], ["Ru", 6.98, 9.47, 8.76], ["Ru", 8.95, 8.54, 3.53], ["Ru", 11.48, 2.5, 3.19], ["Ru", 5.52, 3.52, 5.49], ["Ru", 6.99, 1.73, 6.83], ["Ru", 11.11, 0.36, 1.53], ["Ru", 0.15, 7.88, 2.91], ["Ru", 5.52, 5.05, 1.02], ["Ru", 9.09, 8.44, 9.82], ["Ru", 7.63, 7.22, 11.47], ["Ru", 3.02, 5.89, 0.37], ["Ru", 2.65, 8.63, 3.86], ["Ru", 10.51, 4.57, 5.41], ["Ru", 2.22, 8.17, 1.29], ["Ru", 1.89, 1.43, 6.61], ["Ru", 6.96, 4.03, 7.92], ["Ru", 10.2, 8.25, 7.42], ["Ru", 4.32, 7.73, 8.79], ["Ru", 7.65, 9.84, 11.47], ["Ru", 10.62, 0.52, 7.85], ["Ru", 10.45, 7.03, 11.73], ["Ru", 10.8, 12.19, 3.99], ["Ru", 1.59, 7.71, 8.79], ["Ru", 10.68, 2.18, 9.82], ["Ru", 3.36, 2.67, 10.59], ["Ru", 1.51, 4.05, 1.81], ["Ru", 6.38, 7.94, 4.01], ["Ru", 4.54, 9.39, 2.25], ["Ru", 4.72, 10.42, 7.4], ["Ru", 3.79, 1.66, 3.94], ["Ru", 8.9, 5.73, 7.1], ["Ru", 12.12, 5.31, 3.6], ["Ru", 1.16, 0.59, 4.25], ["Ru", 6.1, 12.19, 8.81], ["Ru", 1.09, 1.63, 9.4]]}, "run_times": ["melting and quenching, on the learned potential PET-MAD-XS, 3 runs (140 atoms): 853 to 1,065 s each on 4 vCPUs (AMD EPYC).", "relaxations with the learned potential PET-MAD, and not DFT, 3 runs (140 atoms): 15 to 23 s each on 4 vCPUs (Intel Xeon).", "PBEsol relaxation, in VASP, 7 runs (140 atoms): 1,030 to 3,769 s each on 32 vCPUs (AMD EPYC, Intel Xeon).", "r²SCAN single point with optical matrix elements, in VASP, 3 runs (140 atoms): 938 to 1,656 s each on 32 vCPUs (AMD EPYC).", "PBEsol single point with optical matrix elements, in VASP, 3 runs (140 atoms): 603 to 1,008 s each on 32 vCPUs (Intel Xeon).", "LDA single point with optical matrix elements, in VASP, 3 runs (140 atoms): 634 to 962 s each on 32 vCPUs (AMD EPYC, Intel Xeon)."]}